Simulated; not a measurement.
{"material": "amorphous C₆₄Si₃₆ at 2.043 g/cm³", "nominal_atomic_percent": {"C": 64.0, "Si": 36.0}, "how_its_cells_were_made": "Learned potentials (NEPs) cooled 6 melts of about 100 atoms (starting temperature 3400 to 3900 K) at 7.5 to 34 K/ps, at the stated density. Of several coolings of each, the amorphous one of lowest energy was annealed by the learned potential PET-MAD. The amorphous ones were 4 from NEP89 and 1 from the NEP fitted to PBEsol. VASP, in r²SCAN+rVV10 without spin, then relaxed each glass's atoms at 0 K. Springs hindered gas molecules from forming while it was hot. The density is an input. So fast a quench leaves far more dangling bonds than a real film has, and the composition may really crystallise or unmix.", "remarks": ["Some of these results are doubtful; see the notes after them."], "cell": "Number 1 of 4. One cell's values scatter about the glass's.", "atoms_in_the_cell": {"C": 64, "Si": 36}, "structure": {"method": "A learned potential's quench, last relaxed in r²SCAN+rVV10 by our DFT code.", "cubic_cell_side_angstrom": 11.31, "positions_angstrom": {"C": [[2.01, 11.16, 5.31], [8.99, 8.2, 10.68], [10.66, 6.52, 0.96], [10.89, 4.87, 10.29], [2.89, 5.85, 8.37], [4.94, 0.69, 5.37], [5.69, 5.98, 3.33], [5.96, 11.16, 5.75], [3.6, 0.27, 2.7], [3.25, 3.15, 4.97], [0.18, 5.74, 1.85], [5.64, 5.22, 9.4], [0.03, 5.83, 3.27], [10.69, 0.89, 2.34], [1.54, 10.49, 6.31], [5.29, 7.52, 0.46], [10.39, 5.57, 7.37], [8.33, 8.08, 3.38], [3.1, 4.23, 5.81], [2.09, 2.63, 4.2], [9.67, 0.68, 10.25], [4.84, 9.45, 9.64], [1.48, 3.83, 3.49], [10.4, 6.17, 10.91], [5.05, 3.91, 9.31], [9.43, 6.94, 10.23], [7.76, 8.9, 1.21], [9.46, 2.13, 9.63], [8.57, 6.32, 9.18], [8.83, 7.41, 7.16], [9.02, 8.33, 0.76], [1.11, 4.84, 1.33], [9.22, 7.61, 5.86], [4.47, 9.31, 4.31], [9.31, 6.3, 7.86], [10.42, 6.77, 3.84], [0.58, 10.14, 8.62], [9.59, 7.54, 2.96], [4.48, 8.87, 3.03], [0.53, 0.89, 3.03], [0.95, 0.97, 10.94], [4.55, 2.84, 9.63], [7.34, 8.36, 2.43], [10.17, 6.74, 5.24], [3.96, 1.8, 10.4], [5.44, 10.6, 0.61], [1.72, 3.87, 2.1], [1.86, 5.19, 7.76], [2.46, 2.78, 1.42], [1.85, 4.79, 6.32], [0.72, 5.08, 5.53], [10.86, 5.81, 6.06], [5.36, 5.7, 4.52], [6.02, 2.76, 3.36], [8.01, 9.05, 9.93], [4.87, 4.45, 0.9], [8.2, 4.25, 0.29], [6.71, 0.69, 9.48], [7.69, 3.98, 1.53], [0.76, 4.89, 4.09], [1.07, 10.11, 7.46], [7.22, 0.32, 6.23], [6.21, 0.11, 1.53], [9.81, 7.49, 1.56]], "Si": [[5.05, 0.04, 10.21], [1.37, 4.64, 10.86], [2.13, 2.28, 10.91], [5.77, 9.24, 5.71], [3.89, 10.02, 1.6], [4.88, 4.81, 6.06], [4.25, 2.79, 0.81], [10.69, 1.35, 0.5], [5.35, 8.49, 8.03], [7.83, 2.63, 2.82], [0.87, 1.3, 4.84], [3.74, 8.49, 10.92], [5.62, 7.62, 2.31], [6.33, 9.01, 11.09], [10.75, 2.28, 8.22], [0.13, 4.58, 8.48], [4.82, 5.83, 11.07], [0.06, 0.29, 9.55], [8.13, 10.96, 10.24], [2.72, 6.39, 10.15], [7.62, 7.95, 8.47], [5.98, 4.36, 2.27], [5.19, 1.34, 2.32], [7.89, 10.92, 1.36], [3.67, 10.99, 4.46], [2.24, 1.45, 2.62], [8.78, 11.2, 5.36], [9.01, 0.67, 3.1], [9.85, 3.43, 11.01], [7.0, 1.24, 7.71], [4.74, 6.18, 7.97], [7.68, 2.6, 9.27], [5.08, 2.56, 5.0], [7.48, 4.9, 9.88], [8.09, 8.77, 5.03], [10.25, 1.55, 6.1]]}}, "density": {"method": "It's an input.", "g_per_cm3": 2.04}, "pressure": {"method": "The static pressure at that density, in r²SCAN+rVV10 by our DFT code.", "known_error": "It was within 1.5 GPa of VASP's in 19 films. It depends on the quench, and isn't a prediction of a deposited film's stress.", "gpa": -1.0}, "thermal_conductivity": {"method": "Calculated by the harmonic theory of Allen and Feldman, in r²SCAN+rVV10 without spin, by our plane-wave PAW DFT code. That relaxed the cell's atoms again at its volume, to 0.003 eV/Å, and found its force constants by perturbation theory, at 500 eV and the k-point (¼, ¼, ¼). They were interpolated to 4×4×4 wavevectors. The long-ranged forces of the Born charges are left out in this cell, where the filled and empty levels at that k-point, which may be a defect's, lie within 0.5 eV, and the levels there are smeared by 0.05 eV. A mode's diffusivity sums its couplings to the others by the heat flux, and we gave that sum's delta function a Gaussian's standard deviation of 1.7 meV, which is four spacings of the lower half of the modes. The modes have Bose–Einstein statistics, and the structure is frozen at every temperature. Anharmonicity, the long free paths of sound waves, any electrons' heat and a film's interfaces are left out.", "known_error": "It failed its check, and can read far too low. For 17 films of silicon nitride, silicon and carbon at room temperature, it gave a median 0.7 of the measured value, and 0.4 to 1.0 for eight in ten. It told them apart no better than one constant does. Hydrogenated silicon came out at a third of the measured value, and a bulk diamond-like carbon at under a tenth. Three carbon films read 0.8 to 1.5 at room temperature, and 0.4 to 0.9 at 100 K.", "at_300_k_w_per_m_k": 0.834, "along_x_y_and_z_at_300_k_w_per_m_k": [0.746, 0.672, 1.08], "by_temperature_w_per_m_k": {"100 K": 0.362, "150 K": 0.55, "200 K": 0.681, "250 K": 0.771, "300 K": 0.834, "400 K": 0.911, "500 K": 0.954, "600 K": 0.981}}, "notes_on_the_results": {"remarks": ["1 of the 6 melts ended with crystallites or stacked layers, and is left out.", "At this density 1 of the 6 melts ended with a large hole, or with no network that runs through the cell in all three directions, and is left out.", "The cells that count have small voids, as 3% of their volume lies over 2.5 Å from any atom."]}, "run_times": ["r²SCAN+rVV10 relaxation, perturbation theory and Allen–Feldman sums in our DFT code (100 atoms): 645 s on 16 vCPUs (AMD EPYC)."]}